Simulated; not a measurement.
{"formula": "NiPt3Cu4", "space_group": "Immm", "property": "Bader charges", "method": {"name": "r²SCAN, with Bader's analysis of the density", "program": "our DFT code", "known_error": "In our tests on over 100 crystals, our DFT code's and VASP's mean charges of an element differed by 0.01 e in the median, and by about 0.3 e at most, in perchlorates, where our DFT code's match a calculation with all the electrons."}, "notes": ["Sites are numbered by element in the order of the structure's list, and are given only where an element's atoms differ by 0.05 e or more.", "A Bader charge is not an oxidation state: in a salt it's usually smaller, and in an alloy it also counts how the atoms share the space.", "Our own script averages the atoms' charges, and gives any maximum of the density on a bond between two like atoms of a non-metal or metalloid to those atoms.", "Electrons between the atoms, as in an electride, count as an atom's unless the density has a maximum there.", "The values leave out spin–orbit coupling.", "The remaining notes are on the crystal's structure and ground state.", "r²SCAN can give a metal moments that are too large, or that the real one lacks, and can choose the wrong order."], "caution": "The crystal's structure or ground state is in some doubt; see the notes after the results.", "values": {"mean_charges_e": {"Ni": 0.45, "Pt": -0.51, "Cu": 0.27}, "charges_of_unlike_sites_e": {"Pt1": -0.42, "Pt2": -0.56, "Cu1": 0.23, "Cu2": 0.31}, "mean_basin_volumes_Å3": {"Ni": 10.2, "Pt": 17.1, "Cu": 10.6}}, "structure": {"cell": {"a": 3.638, "b": 3.802, "c": 14.971}, "sites": [["Ni", "2a", 0, 0, 0], ["Pt", "2c", 0.5, 0.5, 0], ["Pt", "4j", 0.5, 0, 0.1291], ["Cu", "4i", 0, 0, 0.2508], ["Cu", "4j", 0.5, 0, 0.37]], "relaxed_in": "r²SCAN", "starting_structure": "a calculated one from the Alexandria database"}, "ground_state": {"method": "r²SCAN", "program": "our DFT code", "energy_above_hull_meV_per_atom": 31, "magnetic_order": "antiferromagnetic", "kind_of_order_is_decided_in_this_method": false}, "notes_on_the_results": {"notes": ["The remaining notes are on the crystal's structure and ground state.", "The magnetic order is undecided, since the lowest states are too close to rank with confidence.", "In its magnetic order, a distortion shifts atoms by up to 0.01 Å, which is averaged out in the structure that is given."]}, "run_times": {"this_property": ["Our DFT code, r²SCAN single point with Bader charges (16 atoms, 588 k-points, spin-polarised): 2.4 min on 16 vCPUs (AMD EPYC)."]}}